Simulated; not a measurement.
{"formula": "KOs2O6", "space_group": "Fd-3m", "property": "a calculation that gave no result", "of": {"calculation": "magnetocrystalline anisotropy", "settings": {"functional": "r2SCAN", "self-consistent": false}}, "method": {"name": "magnetocrystalline anisotropy, for the crystal as relaxed in r²SCAN", "program": "dft"}, "notes": ["The remaining notes are on the crystal's structure and ground state.", "A real form can lie above another if it is made at high pressure or temperature. DFT can also misrank two forms, as r²SCAN puts rutile above anatase, and hcp Co above bcc.", "Without a U, r²SCAN can turn an insulating oxide or halide with moments into a metal.", "The magnetic orders were compared without spin–orbit coupling, which is strong on Os, and can change which is lowest.", "r²SCAN can give a metal moments that are too large, or that the real one lacks, and can choose the wrong order."], "caution": "The crystal's structure or ground state is in some doubt; see the notes after the results.", "structure": {"origin_choice": 2, "cell": {"a": 10.088}, "sites": [["K", "8a", 0.125, 0.125, 0.125], ["Os", "16d", 0.5, 0.5, 0.5], ["O", "48f", 0.433, 0.125, 0.125]], "relaxed_in": "r²SCAN", "starting_structure": "a measured one from the Crystallography Open Database"}, "ground_state": {"method": "r²SCAN", "program": "dft", "energy_above_hull_meV_per_atom": 20, "magnetic_order": "antiferromagnetic"}, "notes_on_the_results": {"notes": ["The anisotropy is not settled, since the spins' response to spin–orbit coupling could not be solved.", "The remaining notes are on the crystal's structure and ground state.", "The crystal lies 20 meV per atom above another structure of this formula, one from the Materials Project in space group P-1.", "In its magnetic order, a distortion shifts atoms by up to 0.09 Å, which is averaged out in the structure that is given.", "Spin–orbit coupling takes the ground state's density of states at the Fermi level from 0.25 to 0.33 per eV per atom."]}, "run_times": {"this_calculation": ["r²SCAN single point with force-theorem magnetic anisotropy, stopped by an error (36 atoms, 72 k-points, spin-polarised): 3.8 min on 16 vCPUs (AMD EPYC)."]}}